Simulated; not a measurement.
{"formula": "GdCuO2", "space_group": "P6_3/mmc", "property": "magnetic ordering temperature, exchange couplings and magnons", "method": {"name": "r²SCAN fit to collinear orders' energies, with a classical Monte Carlo", "program": "The DFT code and UppASD 6.0.2", "known_error": "Our tests had too few crystals with such spins to give its error."}, "notes": ["These values belong to the calculated collinear order, which may well not be the real one, and another order would have others.", "The couplings are from the energies of collinear orders, with the relaxed crystal held. 13 runs were made, in cells of up to 32 atoms. The k-meshes have 16 to 98 points.", "The model leaves out anisotropy, which can hold a collinear order against a small gain.", "The Curie–Weiss temperature is much rougher than an ordering temperature, and can have the wrong sign where couplings compete.", "A coupling's neighbours are the number of such pairs that an atom of its first site has, on average.", "With the same couplings, quantum spins S would have mean-field and Curie–Weiss temperatures (S + 1)/S times as large as these classical ones.", "The model leaves out the spins' dipolar energy, which matters where they order at a few kelvin.", "The remaining notes are on the crystal's structure and ground state.", "r²SCAN binds monovalent Cu in oxides too weakly against divalent Cu and the metal, by about 0.1 eV for each Cu atom in our test against measurement. So it makes Cu₂O unstable against CuO and Cu, though the real one is stable.", "The gap in r²SCAN is typically 20 to 30% too narrow, by our tests.", "r²SCAN can choose the wrong magnetic order, or give one to a crystal that really has none."], "caution": "Some of these results are doubtful; see the notes after them.", "structure": {"cell": {"a": 3.612, "c": 11.331}, "sites": [["Gd", "2a", 0, 0, 0], ["Cu", "2c", "1/3", "2/3", 0.25], ["O", "4f", "1/3", "2/3", 0.0909]], "relaxed_in": "r²SCAN", "starting_structure": "a calculated one from the Open Quantum Materials Database"}, "values": {"neel_temperature_K": null, "mean_field_temperature_K": null, "curie_weiss_temperature_K": -25, "model_keeps_the_order": false, "magnon_bandwidth_meV": null, "mean_spins_with_what_they_induce_μB": {"Gd": 7.0}, "chief_couplings": [{"pair": "Gd–Gd", "distance_Å": 3.61, "neighbours": 6, "spins": "67% opposed", "J_meV": -1.05}, {"pair": "Gd–Gd", "distance_Å": 5.67, "neighbours": 2, "spins": "opposed", "J_meV": -0.08}, {"pair": "Gd–Gd", "distance_Å": 6.72, "neighbours": 12, "spins": "33% opposed", "J_meV": -0.01}, {"pair": "Gd–Gd", "distance_Å": 7.22, "neighbours": 6, "spins": "67% opposed", "J_meV": 0.0}]}, "ground_state": {"method": "r²SCAN", "program": "dft", "energy_above_hull_meV_per_atom": 21, "magnetic_order": "antiferromagnetic"}, "notes_on_the_results": {"notes": ["They are fitted to E = −Σ J e·e over pairs of unit vectors, so a positive J favours parallel spins. There are 5 couplings, out to 7.2 Å, which take in those of longer bonds. Of the couplings, 1 is too small to tell from none, and taken as none. The fit misses the energies by 0.01 meV per spin, where those energies span 4.4 meV per spin.", "All of one atom's couplings add up to: Gd +2.26 meV. In such a sum each counts as positive where it favours this order. In the model, parallel spins lie 4.4 meV per spin above this order, with the structure held.", "Cooled in UppASD, the model ends in a spiral or canted state, 0.52 meV per spin below this order. That gain is 31.7% of the cooled state's energy. In that state the Gd–Gd pairs at 3.61 Å that are parallel in this order have a mean cosine of −0.50, and the Gd–Gd pairs at 3.61 Å that are opposed in this order have a mean cosine of −0.50.", "In a classical Monte Carlo (UppASD) the cooled state orders at 5.2 K, against 13 K in mean field. Since that state isn't the collinear order that was calculated, neither of its temperatures is given as a value."]}, "run_times": {"this_property": ["r²SCAN single point, 13 runs (spin-polarised): from 10 s (8 atoms, 98 k-points) to 89 s (32 atoms, 16 k-points) on 4 vCPUs (AMD EPYC), summing to 9.1 min.", "UppASD, classical Heisenberg Monte Carlo temperature scan with the model's ground state (8 spins and 104 couplings per cell, supercells of some thousands of spins): 35 s on 16 vCPUs (Intel Xeon).", "Together these used 46 vCPU-minutes."]}}